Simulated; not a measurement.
{"formula": "Tc2Cl8F", "space_group": "C2/m", "property": "magnetic ordering temperature, exchange couplings and magnons", "method": {"name": "r²SCAN linear response, with a classical Monte Carlo", "program": "The DFT code and UppASD 6.0.2"}, "notes": ["These values belong to the calculated collinear order, which may well not be the real one, and another order would have others.", "The spins are turned slightly, with all the electrons free to relax, and the energy is mapped on E = −Σ J e·e over pairs of unit vectors, so a positive J favours parallel spins.", "The Curie–Weiss temperature is much rougher than an ordering temperature, and can have the wrong sign where couplings compete.", "A coupling's neighbours are the number of such pairs that an atom of its first site has, on average.", "An element's sites are numbered as they come in the structure.", "The remaining notes are on the crystal's structure and ground state.", "Without a U, r²SCAN+rVV10 can turn an insulating oxide or halide with moments into a metal.", "r²SCAN+rVV10 can give a metal moments that are too large, or that the real one lacks, and can choose the wrong order."], "caution": "Some of these results are doubtful; see the notes after them.", "structure": {"cell": {"a": 10.801, "b": 7.815, "c": 6.785, "beta": 101.31}, "sites": [["Tc", "4i", 0.0813, 0, 0.2941], ["Cl", "4i", 0.144, 0, 0.6438], ["Cl", "4i", 0.2764, 0, 0.2344], ["Cl", "8j", 0.0618, 0.2896, 0.2858], ["F", "2a", 0, 0, 0]], "relaxed_in": "r²SCAN+rVV10", "starting_structure": "a calculated one from the Alexandria database"}, "values": {"neel_temperature_K": 100, "mean_field_temperature_K": 156, "curie_weiss_temperature_K": 98, "model_keeps_the_order": true, "magnon_bandwidth_meV": 49, "fastest_magnon_speed_km_per_s": 7.3, "slowest_magnon_speed_km_per_s": 4.7, "mean_spins_with_what_they_induce_μB": {"Tc": 2.47}, "chief_couplings": [{"pair": "Tc–Tc", "distance_Å": 3.58, "neighbours": 1, "spins": "parallel", "J_meV": 16.3}, {"pair": "Tc–Tc", "distance_Å": 4.03, "neighbours": 1, "spins": "opposed", "J_meV": -10.2}, {"pair": "Tc–Tc", "distance_Å": 5.69, "neighbours": 2, "spins": "parallel", "J_meV": 2.0}, {"pair": "Tc–Tc", "distance_Å": 6.67, "neighbours": 4, "spins": "parallel", "J_meV": 1.9}, {"pair": "Tc–Tc", "distance_Å": 6.78, "neighbours": 2, "spins": "opposed", "J_meV": 1.1}, {"pair": "Tc–Tc", "distance_Å": 7.81, "neighbours": 2, "spins": "parallel", "J_meV": 2.5}]}, "ground_state": {"method": "r²SCAN+rVV10", "program": "dft", "energy_above_hull_meV_per_atom": 51, "magnetic_order": "antiferromagnetic"}, "notes_on_the_results": {"notes": ["An oxide or a halide without a gap is often a false metal, whose couplings can be far from the real crystal's.", "In this calculation it is a metal. The moment on Cl2 (0.19 μB) counts as induced, and not as a spin. Induced moments are by Hirshfeld's partitioning.", "All of one atom's couplings add up to: Tc +40.4 meV. In such a sum each counts as positive where it favours this order. The model fades them out between 12 and 24 Å, and each sum is of the faded ones, though the chief couplings are given whole. In the model, parallel spins lie 7.5 meV per spin above this order, with the structure held.", "In the model this order is stable against every small turn, so no spiral, canting or other order lies lower.", "The magnons are from linear spin-wave theory without anisotropy. The higher magnons would be broadened by the electrons' spin flips.", "The response is on a k-mesh of 192 points, with a smearing of 0.1 eV.", "A metal's distant couplings converge slowly. In our test on 142 metals of up to 16 atoms, by the force theorem, a k-mesh 1.5 times as fine, with the couplings faded out by 36 Å, changed the mean-field temperature by a median 1%. It changed those stiffnesses and magnon speeds that we would give as values by a median 3%, and one in ten by over 14%, and it reversed the order's stability against small turns in 9 of the metals.", "The remaining notes are on the crystal's structure and ground state.", "The ground state's Fermi level lies about 0.3 eV below a gap of about 1.0 eV, with 2 holes between them for every 22 atoms."]}, "run_times": {"this_property": ["r²SCAN single point (22 atoms, 30 k-points, spin-polarised, light settings): 6 s on 16 vCPUs (AMD EPYC).", "r²SCAN single point with exchange couplings (22 atoms, 192 k-points, spin-polarised): 18 min on 16 vCPUs (Intel Xeon).", "UppASD, classical Heisenberg Monte Carlo temperature scan with the model's ground state and spin waves (4 spins and 824 couplings per cell, supercells of some thousands of spins): 2.2 min on 2 vCPUs (AMD EPYC).", "Together these used 4.8 vCPU-hours."]}}